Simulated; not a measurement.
{"film": "amorphous In–Ga–Zn oxide (In:Ga:Zn = 5:1:3)", "defect": "an oxygen vacancy", "method": "Plane-wave PAW DFT in VASP 6.6.1, with the potentials In_d, Ga_d_GW, Zn, O and H, at 450 eV, in a periodic amorphous cell of about 72 metal atoms, made self-consistent at the one k-point (¼, ¼, ¼). Each run begins with a rough one in PBEsol, which in a charged cell gives a BRMIX warning, as it starts from neutral atoms. Every run is a single point at a structure that r²SCAN relaxed in our DFT code, in a cell that a learned potential had quenched. A defect's structure is a minimum from a search about one site. It needn't be the lowest there, nor its charge the stable one. The cell has one defect for about 100 O, and a uniform background cancels any charge. Its O are matched to the perfect film's by the least movement, which also names any vacant site, and a distance from the defect is from the nearest of that site and its H. r²SCAN and LAK are meta-GGAs, and HSE06 is a screened hybrid. A quadrupole coupling, as NMR sees it, is C_Q = eQV_zz/h, where V_zz is the largest principal value in size of the electric field gradient at the nucleus, with the atoms at rest and no spin. η is that tensor's asymmetry, from 0 to 1, and near 1 the sign of C_Q means little. Q is 2.85783 for ²H, −25.58 for ¹⁷O, 772 for ¹¹⁵In, 107 for ⁷¹Ga and 122 for ⁶⁷Zn, in mb (Pyykkö, Mol. Phys. 116, 1328, 2018), the last good to 8%. The cores are frozen, so their polarisation is left out. The atoms described are any H, any hydroxyl's O, the nearest metal to any H on metal and, where electrons are trapped, the nearby metal or pair of metals whose spheres gain most s electrons in r²SCAN. Beside an H, those must also match the metals that hold the electrons in our DFT code. If that leaves no O or no metal, the most changed one is added, which is that within 4 Å whose 1s level the defect moves most, up or down. In, Ga and Zn count as bonded to O within 2.65, 2.35 and 2.5 Å, and to H within 2.45, 2.2 and 2.25, and H to O within 1.3.", "film's_making": "The film is modelled by 6 cubic, periodic and stoichiometric cells of 168 atoms, with no surface and no hydrogen of their own. A learned potential cooled each from a melt, at 10 K/ps from 1,900 to 700 K, at no pressure. 2 more of this film's cells were dropped for beginning to crystallise. r²SCAN relaxed the cells to zero pressure, though a cube keeps a shear stress of about 1 GPa, and aged them: it put a vacancy (neutral, and +2) or a proton at each O, or a hydride beside each metal atom, relaxed, undid that and relaxed again, and kept any form that was over 0.04 eV lower with no O–O or metal–metal bond. A wider search can still find lower ones. A sputtered or ALD film isn't made so, and its structure may differ.", "known_errors": "Against PySCF's r²SCAN with all electrons in 11 small molecules, the gradients at In, Ga and Zn were on average 10 to 12% too small with the usual potentials, and 2 to 4% with semicore ones, which free the next s and p shells. With either they were about 4% too small at O, and 3% too large at H. In four cells of amorphous InGaZnO₄, semicore potentials raised In's by 10%, Ga's by 9% and Zn's by 4%. No value here is corrected for that. In five defects' cells with the usual potentials, a cutoff of 600 eV or four k-points moved an element's in r²SCAN by under 1% on average. No larger cell was tried, and no second code has repeated a film.", "lab_check": "Against seven measured couplings of Zn, Ga and O in crystalline oxides and hydroxides, r²SCAN's median miss was 20%, which misses our bar of 15%, LAK's 20% and HSE06's 18%. r²SCAN's were 20 to 26% too small at three Ga, 43% at the one Zn, and up to 17% too large at three O. With semicore potentials, which we tried afterwards, its median miss was 18%. We found none at In or H, or in a film.", "series": "Quadrupole couplings: oxygen vacancies in amorphous In–Ga–Zn oxide (In:Ga:Zn = 5:1:3)", "cell": {"name": "cell 5, site 160", "atoms_with_no_defect": "In40 Ga8 Zn24 O96", "side_Å": 12.97, "film's_density_g/cm³": 6.31}, "charge": "+2", "metals_about_the_vacant_site_in_the_perfect_film": "In2Ga", "atoms_within_4_Å_of_the_defect_or_described_below,_by_their_numbers_in_this_cell,_xyz_in_Å": "the vacant site: 0.00 0.00 0.00; In 24: -1.23 0.16 0.64; O 107: -0.59 1.50 -0.81; O 103: -0.91 -1.69 -0.71; In 1: 1.53 1.54 -1.17; O 165: -0.68 -1.12 2.21; Zn 59: -0.63 -1.08 -2.60; O 119: -1.21 1.78 1.97; Ga 46: 1.11 -1.43 2.34; O 91: 0.72 0.28 -2.96; O 156: 3.07 0.48 0.17; O 111: 1.89 -2.33 0.85; Zn 70: 0.26 -3.23 -0.33; O 164: 1.71 2.71 0.68; Ga 43: 3.06 -1.30 -0.28; O 82: -3.33 -0.30 0.50; O 146: -2.40 -0.18 -2.48; O 108: 2.13 0.01 2.86; O 97: 2.48 -1.90 -1.87; Zn 49: 2.75 1.55 1.82; In 36: -1.98 1.91 -2.42; In 27: -3.16 -1.78 -1.01; In 33: 0.06 3.43 1.77", "about_this_form": ["The film doesn't go back once this defect is undone, so its changes include a lasting rearrangement."], "nuclei": [{"nucleus": "¹⁷O of atom 165", "is": "the most changed O within 4 Å", "neighbours_(and_how_many_O_each_metal_has)": "Ga at 1.82 Å (4 O), Zn at 1.99 Å (4 O), In at 2.10 Å (5 O)", "from_the_defect_Å": 2.57, "in_the_perfect_film": "Ga at 1.79 Å (4 O), Zn at 1.92 Å (5 O), In at 2.20 Å (6 O)", "moved_from_there_Å": 0.46, "in_the_perfect_film_in_r²SCAN": {"C_Q_MHz": -4.99, "η": 0.85}, "C_Q_MHz": {"r²SCAN": 6.07, "LAK": 5.64, "HSE06": 6.32}, "η": {"r²SCAN": 0.19, "LAK": 0.23, "HSE06": 0.15}}, {"nucleus": "⁶⁷Zn of atom 59", "is": "the most changed metal within 4 Å", "neighbours": "O at 1.95, 1.99, 2.01 and 2.01 Å; nearest metal In at 3.07 Å", "from_the_defect_Å": 2.89, "in_the_perfect_film": "O at 1.98, 1.99, 2.01 and 2.07 Å; nearest metal Zn at 2.97 Å", "moved_from_there_Å": 0.17, "in_the_perfect_film_in_r²SCAN": {"C_Q_MHz": 17.8, "η": 0.95}, "C_Q_MHz": {"r²SCAN": -13.3, "LAK": -13.5, "HSE06": -13.7}, "η": {"r²SCAN": 0.64, "LAK": 0.65, "HSE06": 0.61}}], "other_atoms_within_4_Å": {"columns": "the atom (and its neighbours), its distance from the defect in Å, C_Q in MHz in the perfect film in r²SCAN, the same here in r²SCAN, LAK and HSE06, and η here in r²SCAN", "rows": ["In 24 (5 O, was 6 O) 1.39 -114 237 234 251 0.64", "O 107 (In3, was In4) 1.81 0.95 5.37 5.05 5.62 0.50", "O 103 (In2Zn2) 2.04 -1.52 -1.79 -1.65 -1.92 0.44", "In 1 (6 O, was 5 O) 2.47 339 163 160 171 0.84", "O 119 (In3, was In4) 2.92 3.94 4.95 4.43 5.26 0.19", "Ga 46 (4 O) 2.96 -20.3 10.0 9.9 10.4 0.96", "O 91 (In3Zn) 3.06 -1.21 1.64 1.55 1.66 0.56", "O 156 (In2GaZn) 3.11 3.41 -3.73 -3.62 -3.78 0.96", "O 111 (InGa2Zn, was Ga2Zn) 3.12 3.38 -2.28 -2.14 -2.41 0.86", "Zn 70 (4 O) 3.25 16.0 20.7 21.2 21.0 0.55", "O 164 (In2Zn2) 3.28 2.14 -2.32 -2.31 -2.42 0.61", "Ga 43 (4 O) 3.34 -9.8 -17.3 -17.4 -18.0 0.91", "O 82 (In4) 3.38 2.27 -0.99 -0.89 -1.08 0.91", "O 146 (In2Zn2) 3.46 2.91 -2.69 -2.54 -2.92 0.16", "O 108 (InGaZn) 3.56 5.17 5.05 4.67 5.27 0.23", "O 97 (In2Ga) 3.65 -2.70 -2.92 -2.82 -2.99 0.70", "Zn 49 (4 O) 3.65 37.4 23.9 24.3 24.1 0.38", "In 36 (5 O) 3.67 192 246 244 258 0.40", "In 27 (6 O) 3.77 -231 -335 -333 -351 0.64", "In 33 (5 O) 3.86 258 250 248 264 0.74"]}, "run_times": ["r²SCAN ground state, with core levels and field gradients, in VASP, 2 runs (167 to 168 atoms): 643 to 848 s each on 16 vCPUs (AMD EPYC, Intel Xeon).", "LAK ground state, with core levels and field gradients, in VASP (167 atoms): 1,271 s on 16 vCPUs (AMD EPYC).", "HSE06 ground state, with core levels and field gradients, in VASP (167 atoms): 2,133 s on 16 vCPUs (AMD EPYC)."]}